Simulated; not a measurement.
{"formula": "Sr2CaBN3", "space_group": "P4/mmm", "property": "point defect", "of": {"defect": "Sr vacancy"}, "method": {"name": "HSE06 supercell at one k-point, with the atoms held where r²SCAN left them after a search in PBEsol, and corrected for its size", "program": "VASP 6.6.1, with our DFT code for the band gap and the permittivities, and pydefect 0.10.1 for the correction", "known_error": "This sort of defect wasn't checked systematically, but donors' levels deeper than 0.1 eV were 0.3 eV from measured ones on average, and anion vacancies' 0.5 eV; it binds localised holes less deeply than our study in r²SCAN, by up to 2 eV in the widest gaps."}, "notes": ["Charges from +2 to −2 were calculated, in a supercell of 56 atoms whose images lie 10.5 Å apart. There, at one mean-value k-point, away from Γ, VASP relaxed 19 defect structures with PBEsol, and then, with r²SCAN, the best at each charge that the defect held. A relaxation stops, often at its first step in the second functional, once it is predicted to gain under 4 meV more in the first or 8 meV in the second, and that gain is counted. One that runs out of steps may have up to 50 meV left. The size correction (after Kumagai and Oba) uses a static permittivity of 24 to 124 by axis.", "At a charge of 0 or above, the vacancy's holes can bond the anions around it in many ways. So further starting structures brought those anions together, or moved one towards the empty site. The most promising new structures, if any, were also relaxed in r²SCAN, and count where it finds them clearly lower. A still lower one isn't ruled out.", "The remaining notes are on the crystal's structure and ground state.", "The gap in r²SCAN is typically 20 to 30% too narrow, by our tests."], "values": {"host_band_gap_eV": 1.7, "stable_charges": [0, -1, -2], "further_charges_may_be_stable": true, "transition_levels": [{"charges": "0/-1", "above_valence_band_eV": null, "below_conduction_band_eV": null}, {"charges": "-1/-2", "above_valence_band_eV": 0.17, "below_conduction_band_eV": 1.53}]}, "structure": {"cell": {"a": 3.716, "c": 8.379}, "sites": [["Sr", "2g", 0, 0, 0.2849], ["Ca", "1c", 0.5, 0.5, 0], ["B", "1d", 0.5, 0.5, 0.5], ["N", "1a", 0, 0, 0], ["N", "2h", 0.5, 0.5, 0.3392]], "relaxed_in": "r²SCAN", "starting_structure": "a calculated one, made by putting other elements into a structure from the Materials Project or the Crystallography Open Database and relaxing it with the learned potential PET-OMat"}, "ground_state": {"method": "r²SCAN", "program": "our DFT code", "energy_above_hull_meV_per_atom": 18, "magnetic_order": "none"}, "notes_on_the_results": {"notes": ["VASP then ran HSE06 on two of the defect's structures and on the perfect cell, with the atoms held. Those are the states that were stable in r²SCAN or might become so, and the hybrid hasn't tested any other charge. The valence-band top is the perfect cell's highest level, moved by r²SCAN's step from its k-point to the true top, and the gap of 1.7 eV is HSE06's by our DFT code.", "As the Fermi level rises through the gap, the defect's charge goes from 0 to −1, then −2. (0/−1) isn't settled: at a charge of 0, a further hole may well be held like the one before it, but this method can't show by how much. (−1/−2) lies 0.17 eV above the valence-band top and 1.53 eV below the conduction-band bottom. It isn't known whether the defect can turn positive.", "Counting from the valence-band top, the study from r²SCAN's energies, in the same gap, has (0/−1) not settled; (−1/−2) at 0.25 eV. That study's energy at a charge of −1 isn't plain r²SCAN's, whose self-interaction tends to spread a carrier. The trapped hole's energy is taken from its orbital, as calculated in the same structure without that carrier.", "At a charge of −2, its 5 nearest N (at first 2.39 to 2.67 Å away) move about 0.2 Å outwards. At a charge of −1, with one unpaired electron and 44% of the atoms' spin on one N, its 5 nearest N (at first 2.39 to 2.67 Å away) move about 0.2 Å outwards."]}, "run_times": {"this_property": ["Our DFT code, r²SCAN single point (7 atoms, 72 k-points): 5 s on 4 vCPUs (AMD EPYC).", "Our DFT code, HSE06 single point with band energies (7 atoms, 128 k-points, bands at 1 k-point): 24 s on 16 vCPUs (AMD EPYC).", "Our DFT code, r²SCAN single point with band energies (7 atoms, 216 k-points, bands at 4 k-points): 5 s on 4 vCPUs (AMD EPYC).", "Our DFT code, r²SCAN DFPT Γ-point phonons, permittivity and Born charges with their ground state (7 atoms, 196 k-points, further k-points of its own for the field's response): 16 s on 16 vCPUs (AMD EPYC).", "Our DFT code, r²SCAN DFPT Γ-point phonons with their ground state (7 atoms, 768 k-points): 27 s on 16 vCPUs (AMD EPYC).", "pydefect, finite-size charge corrections, 21 runs: 2 to 3 s each on 4 vCPUs, summing to 52 s.", "Its runs, timed or not, include those on the perfect crystal, and the semilocal search for the defect's structures."]}}